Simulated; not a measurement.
{"fragment": "CHCHCHCHCH", "formula": "C5H5", "face": "Ru(10-11)", "about": "Part of a network of reactions for the thermal atomic layer deposition of Ru on itself. The slab was cut from the crystal at rev-vdW-DF2's lattice (a = 2.711, c = 4.276 Å), and is 6.5 Å thick, with its lowest 50% of atoms held. In rev-vdW-DF2 its surface energy is 10% above that of the lowest face that was tried, (0001). In rev-vdW-DF2's tests of this slab with Cl, CO and an adatom, a finer k-mesh than the energies' moved an energy of adsorption by up to 0.02 eV (1.0%), a wider cell (where the site was the same) by 0.008 eV (0.4%), and more held layers by 0.09 eV (4.8%), where the percentages are of those energies' mean size.", "method": "Plane-wave PAW DFT. rev-vdW-DF2 made the structures and vibrations, from starts that learned potentials proposed, and r²SCAN+rVV10, optB88-vdW and RPBE are single points on those structures. optB88-vdW is close kin to rev-vdW-DF2, so their agreement shows little, and RPBE has no dispersion, so it binds large fragments too weakly. A star marks what is adsorbed. Each fragment is alone in its cell on a clean face, where a film that grows is crowded and rough. Energies are electronic, with no zero-point energy unless they say so. The slab is Ru56, with its lowest 28 atoms held, in a cell of 0.93 nm² by 22.5 Å, with a dipole correction. Its k-mesh is 2×2 shifted for structures and 3×3 for energies, which are extrapolated from a Gaussian smearing of 0.2 eV. Each energy had a search for lower electronic states. rev-vdW-DF2's also tested for a magnet, and the other methods have spin only where it found one. Free molecules and solids were relaxed in rev-vdW-DF2 too, in cells and meshes of their own, and each method has one cutoff for them and the slab. Atoms count as bonded within 1.22 times the sum of their covalent radii plus 0.1 Å, and hollows of different stacking aren't told apart. Wavenumbers are with the slab held still, so by the reduced mass the stretch of a bond to one of its atoms is too low, by up to about half where that atom is much the lighter.", "search": "The learned potential PET-MAD relaxed 112 starts, which were made by docking it at random sites. It then tried 96 changes to the lowest. Another learned potential relaxed 144 more starts. DFT relaxed 5 of the proposed structures.", "known_errors": ["Against 9 binding energies of H, O and small molecules on Ru, Rh and Ir, derived from measurements, the mean absolute error was 0.33 eV (29% of the mean size) in rev-vdW-DF2, 0.49 (43%) in r²SCAN+rVV10, 0.33 (29%) in optB88-vdW and 0.29 (25%) in RPBE. In rev-vdW-DF2, all of them were too strong. RPBE's error is mostly that of NH₃ and two alkanes, which it binds too weakly or not at all. In rev-vdW-DF2, 7 differences between them of over 0.2 eV (0.61 on average) were 25% off, and 100% had the right sign. So rev-vdW-DF2 missed our pass mark (0.2 eV and 25%, with differences under 50% off and 85% right in sign). Trends between faces are barely tested. No measured case had a halogen, a precursor or a large ligand, or was on Mo or a compound.", "A random 75 early fragments were searched again, about three times as hard and from another seed. In rev-vdW-DF2 that found a state over 0.1 eV lower (3% of a mean formation energy) in 6 of them, by at most 0.8 eV. The larger ones among them had had about 50 to 65 starts on PET-MAD, where later ones have 112."], "first_starts_that_became_something_else_on_PET-MAD": {"(Cp)*": 5, "cyclo[CH(CHCH)CHCH]*": 3, "CHCHCHCHC* + H*": 2, "CHCHCCHCH* + H*": 1, "others": 1}, "formation_energy_eV": {"reaction": "5 CH4(g) → CHCHCHCHCH* + 7.5 H2(g)", "rev-vdW-DF2": 3.21, "r²SCAN+rVV10": 3.52, "optB88-vdW": 3.48, "RPBE": 5.28, "range": "2.07 eV, 53% of their mean size (0.31 eV without RPBE)", "signs": "agree"}, "in_rev-vdW-DF2": {"bonded": "C to 3 Ru (×3); C to 1 Ru (×2); H to 1 Ru", "bonds_to_the_slab_Å": {"C1–Ru(s)": [2.06, 2.2, 2.45], "C3–Ru(s)": [2.2], "C5–Ru(s)": [2.2, 2.52, 2.52], "H6–Ru(s)": [1.88], "C7–Ru(s)": [2.2], "C9–Ru(s)": [2.06, 2.2, 2.46]}, "own_bonds_Å": {"C1–C3": 1.44, "C3–C5": 1.46, "C5–H6": 1.19, "C5–C7": 1.45, "C7–C9": 1.44}, "bader_charge_e": -0.93, "bader_charges_e": {"C1": -0.36, "C3": -0.1, "C5": -0.19, "C7": -0.1, "C9": -0.36}, "work_function_eV": {"clean": 5.2, "with_it": 4.43}, "d_band_centre_of_the_bonded_atoms_when_clean_eV": -1.38, "largest_move_of_a_slab_atom_Å": 0.1, "wavenumbers_cm-1": "144 183 255 306 349 405 417 447 479 521 573 699 709 822 842 926 929 1043 1090 1137 1163 1177 1213 1325 1366 2064 2768 2781 3004 3006", "poses_and_their_eV_above_it_on_the_structures_mesh": [["C to 3 Ru (×3); C to 1 Ru (×2); H to 1 Ru", 0.0], ["C to 2 Ru (×2); C to 1 Ru (×2); C to 3 Ru", 0.03], ["C to 2 Ru (×3); C to 1 Ru (×2)", 0.15], ["C to 2 Ru (×3); C to 1 Ru (×2); H to 1 Ru", 0.28], ["C to 2 Ru (×4); C to 1 Ru", 0.33]], "structure_Å": "C1 0.00 0.00 1.50; H2 0.31 0.91 2.07; C3 0.41 -1.24 2.10; H4 1.13 -1.23 2.93; C5 -0.14 -2.52 1.68; H6 -1.32 -2.52 1.57; C7 0.40 -3.80 2.10; H8 1.12 -3.81 2.93; C9 -0.01 -5.04 1.50; H10 0.30 -5.95 2.08; Ru(s) -1.09 0.18 -0.24; Ru(s) 1.13 1.59 0.02; Ru(s) 1.19 -1.15 0.05; Ru(s) -1.11 -2.53 -0.30; Ru(s) 1.19 -3.90 0.05; Ru(s) -1.09 -5.23 -0.24; Ru(s) 1.13 -6.64 0.02"}, "run_times": ["a search for a fragment's poses with the learned potential PET-MAD (66 atoms): 422 s on 16 vCPUs (AMD EPYC).", "relaxations with a learned potential, and not DFT (66 atoms): 16 s on one shared H100.", "rev-vdW-DF2 relaxation of a slab, 6 runs (56 to 66 atoms): 27 to 88 s each on 16 vCPUs (AMD EPYC, Intel Xeon).", "rev-vdW-DF2 single point on a slab, with a search for lower electronic states, 4 runs (56 to 66 atoms): 19 to 412 s each on 16 vCPUs (AMD EPYC, Intel Xeon).", "r²SCAN+rVV10 single point on a slab, with a search for lower electronic states, 2 runs (56 to 66 atoms): 134 to 238 s each on 16 vCPUs (AMD EPYC, Intel Xeon).", "optB88-vdW single point on a slab, with a search for lower electronic states, 2 runs (56 to 66 atoms): 45 to 74 s each on 16 vCPUs (AMD EPYC).", "RPBE single point on a slab, with a search for lower electronic states, 2 runs (56 to 66 atoms): 65 to 66 s each on 16 vCPUs (Intel Xeon).", "rev-vdW-DF2 force constants of an adsorbate by finite differences in the DFT code, 2 runs (66 atoms): 299 to 1,053 s each on 16 vCPUs (AMD EPYC, Intel Xeon)."]}